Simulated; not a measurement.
{"formula": "MnCl2", "space_group": "R-3m", "property": "relaxed structure and ground state", "method": {"name": "revPBE", "program": "dft", "in_general": "The crystal is relaxed with density functional theory in a plane-wave PAW code, using revPBE, a GGA functional, with spin. DFT starts from a learned potential's guess (PET-MAD or PET-OMat) where that lies near the starting structure, and from the starting structure too where the guess goes far. A few collinear magnetic orders are tried wherever a moment survives, and the relaxation keeps the starting symmetry unless such an order lowers it. All this is at 0 K, for perfectly ordered crystals, without zero-point energy, spin–orbit coupling, a Hubbard U or long-range dispersion forces."}, "caution": "Some of these results are doubtful; see the notes after them.", "values": {"volume_Å3_per_atom": 32.27, "density_g_per_cm3": 2.16, "formation_energy_eV_per_atom": -1.114, "band_gap_eV": 2.46, "least_direct_gap_eV": 2.47, "magnetic_order": "antiferromagnetic", "net_spin_moment_μB_per_formula_unit": 0.0, "largest_atomic_spin_moment_μB": 4.41}, "structure": {"cell": {"a": 3.758, "c": 23.743}, "sites": [["Mn", "3a", 0, 0, 0], ["Cl", "6c", 0, 0, 0.2748]], "relaxed_in": "revPBE", "starting_structure": "a calculated one from the Alexandria database", "before_relaxation": {"space_group": "R-3m", "cell": {"a": 3.71, "c": 19.604}, "sites": [["Mn", "3a", 0, 0, 0], ["Cl", "6c", 0, 0, 0.263]]}}, "notes_on_the_results": {"notes": ["Relaxed MnCl₂: space group R-3m, 3 atoms in the primitive cell, 32.27 Å³ per atom, 2.16 g/cm³", "Neighbours: Mn has 6 Cl at 2.58 Å [MnCl₆ octahedron, angles 86 to 94°]. Cl has 3 Mn at 2.58 Å. The shortest Mn–Mn distance is 3.76 Å.", "The strongest bonds, judged by their lengths, form layers, and the shortest contact between those is Cl–Cl at 5.57 Å.", "Formation energy: −1.114 eV per atom, from α-Mn (space group I-43m, taken as ferrimagnetic, unlike the real metal) and Cl₂ molecules.", "Magnetism: antiferromagnetic, with no net moment. Spins are opposed in 2/3 of the Mn–Mn pairs at 3.76 Å. The spins form (110) layers 1.9 Å apart, two up and two down. The moments within atomic spheres, whose radii are about 0.4 of each atom's shortest bond and so grow with it, are Mn ±4.41, Cl ±0.03 μB.", "This is the lowest state found from nine collinear starts. On the structure relaxed from parallel spins, rougher runs with fewer k-points give the states these energies in meV per Mn, by the share of Mn–Mn pairs that are opposed: this order (2/3 at 3.77 Å, 1/3 at 6.53 Å and 1/3 at 8.21 Å), −9.5; 2/3 at 3.77 Å, 2/3 at 6.53 Å and 1/3 at 8.21 Å, −8.6; 2/3 at 3.77 Å, 2/3 at 6.53 Å and 2/3 at 8.21 Å, −8.5; none at 3.77 Å, none at 6.53 Å and all at 8.21 Å, 0.0; parallel, 0. With each relaxed and with the full k-points, this state lies 10.1 meV per Mn below parallel spins.", "This order shifts atoms by up to 0.01 Å, which is averaged out in the structure above.", "Band gap (revPBE): 2.46 eV, indirect. The least direct gap is 2.47 eV. That is in the zone of the magnetic cell, which is 4 times as large as the crystal's primitive cell and folds its bands."], "on_the_method": {"caveats": ["Its layers, chains or molecules are all but unbound in this functional, so its volume probably depends on where the relaxation stopped."]}}, "run_times": {"this_calculation": ["The learned potential PET-OMat, first guess at the structure, which DFT may not use (3 atoms): 12 s on 4 vCPUs (AMD EPYC).", "revPBE single point, 12 runs (spin-polarised): from 2 s (3 atoms, 64 k-points, light settings) to 20 s (6 atoms, 128 k-points, light settings) on 4 vCPUs, summing to 82 s.", "revPBE relaxation, 6 runs (spin-polarised): from 7 s (3 atoms, 100 k-points, 2 steps) to 2.0 min (6 atoms, 72 k-points, 19 steps) on 4 vCPUs (Intel Xeon), summing to 3.3 min.", "revPBE relaxation, 2 runs (spin-polarised): 13 s (6 atoms, 256 k-points, 7 steps) and 35 s (12 atoms, 128 k-points, 5 steps) on 16 vCPUs (AMD EPYC).", "revPBE single point with band energies, 2 runs (12 atoms, 128 k-points, spin-polarised): 16 s (bands at 85 k-points) and 22 s (bands at 33 k-points) on 16 vCPUs.", "Together these used 42 vCPU-minutes."]}}